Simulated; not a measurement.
{"molecule": "WO(NMe2)2", "what": "How bis(dimethylamido)oxotungsten ionises, takes up an electron and breaks into ions, in the gas", "formula": "C4H12N2OW", "ligands": {"NMe2": "dimethylamido"}, "about": "Each species is calculated as one molecule in vacuum, in its lowest form found. Molecules are chosen to fill series, and some have never been made.", "series": ["The ions of W(O)X2, in the gas", "The ions of WOₙ(NMe2)2, in the gas", "The ions of WO(NMe2)ₙ, in the gas", "Ions by the loss of O from W(O)X2, in the gas", "Ions by the loss of O from WO(NMe2)ₙ, in the gas", "Ions by the loss of X from W(O)X2, in the gas", "Ions by the loss of NMe2 from WOₙ(NMe2)2, in the gas"], "method": {"program": "PySCF 2.15.1, with density fitting. Our own code converges most of its orbitals, by direct minimisation, moves the atoms, and does some of its sums in a faster order.", "structures": "Relaxed in ωB97X-D3(BJ) and def2-TZVP (def2-SVP on C and H past 12 atoms), with core potentials beyond Kr, and with diffuse s and p functions for an anion. Differences of its forces gave the harmonic vibrations. Hirshfeld's charges and spins rest on spherical, spin-restricted Hartree–Fock atoms in their ground configurations, with fractional fillings.", "search": "A neutral's shapes, conformers and spins were searched with the learned potential OrbMol-v2, and then with DFT. Each ion was relaxed in its likely spins, first in def2-SVP, from the neutral's structure, from forms that the potential proposed and, with up to 8 atoms, from stretched and bent ones. NMe2⁺ also started with a hydrogen moved on to the radical's N, O or S. An ion is given in the lowest form that any start reached, even if its bonds changed. Other isomers weren't searched for, and may lie lower.", "energies": "Differences of single points on those structures, with all electrons and scalar relativity (X2C), in x2c-TZVPPall with diffuse s, p and d functions (on H, x2c-TZVPall with a diffuse s). Each electronic state is the lowest found in ωB97X-D3(BJ), and the other methods start from it. Open shells are unrestricted, and so is a singlet where that was found to lower it. The main method is ωB97M-V, whose VV10 term is added after convergence, and B2GP-PLYP is a double hybrid. Each species has the spin that is lowest in ωB97M-V, unless all three other functionals put another lower. PBE0, and r²SCAN more so, tend to spread a hole or an extra electron too widely, which makes such ions too stable. An anion counts only if it holds its electron, in ωB97M-V and at its own structure, since the energy of one that doesn't depends on the basis.", "shared_terms": "Every method's value includes the same spin–orbit shift, from two-component X2C with Boettger's screening, in a split-valence basis, with 30% exact and 70% non-collinear Slater exchange, whose spin part is scaled where a transition metal's spin would otherwise change. In tests that scaling itself lowered a state by up to 0.14 eV (2% of an ionisation energy), and which states had it isn't recorded. The shift can also miss much of a degenerate level's lowering, which matters most in small radicals of heavy metals. Adiabatic values and thresholds are for 0 K, with the same unscaled zero-point energies. Vertical ones have none. An affinity is positive where the anion lies below the neutral.", "neutrals_whose_search_was_refined_in_PBE0-D3(BJ)_in_dft": ["NMe2"]}, "checks_against_measurements": ["On 24 measured vertical ionisation energies of transition metals' compounds (d⁰ and d¹⁰ halides and oxides, metallocenes and two carbonyls), ωB97M-V is off by a mean of 0.22 eV (2.3%), which passes the limit of 5% that was set beforehand, as do its trends. It had no case like this one, so this counts as unchecked.", "On 23 measured adiabatic ionisation energies of transition metals' compounds (small oxides, carbonyls, Cp compounds and three monofluorides), ωB97M-V is off by a mean of 0.22 eV (2.9%), which passes the limit of 5% that was set beforehand, as do its trends. It had no case like this one, so this counts as unchecked.", "On 36 measured adiabatic electron affinities of transition metals' compounds (mostly oxides and carbonyls, with only two halides), ωB97M-V is off by a mean of 0.20 eV (9.8%), which passes the limit of 12% that was set beforehand, as do its trends. It had no case like this one, so this counts as unchecked.", "On 14 measured vertical detachment energies (two thirds of them of metal halides' closed-shell anions), ωB97M-V is off by a mean of 0.13 eV (2.7%), but that is too few to judge. It gave no value for 1 more. Its mean signed error is -2.0%, and its largest is 0.22 eV. Its differences between related molecules are 17% off, and 5 of the 5 that are clearly not zero have the right sign. The other methods' mean errors are PBE0-D3(BJ) 11.1% on 14, r²SCAN-D4 15.0% on 14, B2GP-PLYP-D3(BJ) 5.4% on 14, CCSD(T) 1.2% on 14.", "On 16 measured thresholds of dissociative ionisation (of halomethanes, three hydrides and three carbonyls), ωB97M-V is off by a mean of 0.25 eV (2.1%), which passes the limit of 3% that was set beforehand, as do its trends. It had no case like this one, so this counts as unchecked.", "Vertical affinities and the other thresholds have no check of their own."], "check_of_the_search": "120 of these molecules, of up to 25 atoms, were drawn at random and calculated again from other starts, with twice the search. Of 63 main-group ones, 59 kept their ionisation energies and adiabatic affinity within 0.05 eV (about 0.5% of an ionisation energy), and in 1 a value changed by over 0.2 eV or only one search found the ion. Of 57 with a transition metal, 54 kept their ionisation energies and adiabatic affinity within 0.05 eV (about 0.5% of an ionisation energy), and in none a value changed by over 0.2 eV or only one search found the ion.", "check_in_a_second_code": "Psi4 1.11 repeated ωB97M-V's single points for 56 small molecules drawn at random, from its own first guess and with no search for the electronic state. Of 99 adiabatic ionisation energies and affinities, 88 agree within 0.02 eV (about 0.2% of an ionisation energy, or 1% of an affinity), and 9 differ by over 0.1 eV. In 8 of those Psi4's total energies are the higher, as they would be if it stopped in a higher state. The median difference is 0.3 meV. ", "doubts": ["Some of these results are doubtful; see the notes after them."], "ionisation": {"vertical_ionisation_energy": {"eV": {"ωB97M-V": 6.51, "PBE0-D3(BJ)": 6.27, "r²SCAN-D4": 6.15, "B2GP-PLYP-D3(BJ)": 6.32}, "agreement": "They agree on its sign, and span 0.36 eV (6% of ωB97M-V's).", "of_which_eV": {"spin–orbit": 0.04}}, "adiabatic_ionisation_energy": {"eV": {"ωB97M-V": 6.45, "PBE0-D3(BJ)": 6.23, "r²SCAN-D4": 6.12, "B2GP-PLYP-D3(BJ)": 6.29}, "agreement": "They agree on its sign, and span 0.33 eV (5% of ωB97M-V's).", "of_which_eV": {"zero-point": 0.02, "spin–orbit": 0.03}}, "the_ion's_relaxation_from_the_neutral's_structure_in_ωB97M-V_eV": -0.08, "the_orbital_that_is_emptied_in_ωB97M-V": {"percent_on": {"W 5d": 65, "W 6s": 31}, "rms_radius_Å": 1.5, "without_that_electron_it_is_a": "doublet"}}, "attachment": {"adiabatic_electron_affinity": {"eV": {"ωB97M-V": 0.32, "PBE0-D3(BJ)": 0.29, "r²SCAN-D4": 0.25, "B2GP-PLYP-D3(BJ)": 0.17}, "agreement": "They agree on its sign, and span 0.15 eV (47% of ωB97M-V's).", "of_which_eV": {"zero-point": 0.11, "spin–orbit": -0.02}}, "anion's_vertical_detachment_energy": {"eV": {"ωB97M-V": 1.08, "PBE0-D3(BJ)": 0.93, "r²SCAN-D4": 0.94, "B2GP-PLYP-D3(BJ)": 1.05}, "agreement": "They agree on its sign, and span 0.15 eV (14% of ωB97M-V's).", "of_which_eV": {"spin–orbit": 0.0}}, "the_extra_electron's_orbital_in_the_relaxed_anion_in_ωB97M-V": {"percent_on": {"W 5d": 59, "W 6s": 35}, "rms_radius_Å": 1.8, "without_that_electron_it_is_a": "triplet"}, "notes": ["At the neutral's structure, WO(NMe2)2⁻ isn't bound in these calculations, so no vertical affinity is given.", "With its dipole of 4.1 D in ωB97M-V, the neutral may hold an electron very weakly at its own structure, farther out than these bases reach."]}, "breaking": {"a_threshold_is": "The least energy that an electron has to bring, for two parts at rest in their lowest forms. An ion can appear later than that, since no barrier or rate of breaking is calculated, and attachment happens only at the molecule's resonances, which aren't calculated either. A negative threshold means that the step gives out energy. To break a bond into neutrals or an ion pair, an electron usually has to excite the molecule first, which can take several eV more than the energy given. Only the breaks that are listed were calculated, and another, such as one within a ligand or the loss of H2 or HX, may need less.", "breaks": [{"parts": [{"species": "W(NMe2)2", "name": "bis(dimethylamido)tungsten", "spins": {"W(NMe2)2": "triplet"}, "notes": ["Its ions weren't calculated here."]}, {"species": "O", "name": "oxygen atom", "spins": {"O": "triplet", "O⁺": "quartet", "O⁻": "doublet"}, "in_ωB97M-V_eV": {"adiabatic ionisation energy": 13.79, "adiabatic electron affinity": 1.47}}], "thresholds": [{"bond dissociation energy at 0 K": "WO(NMe2)2 → W(NMe2)2 + O", "eV": {"ωB97M-V": 7.8, "PBE0-D3(BJ)": 7.83, "r²SCAN-D4": 8.28, "B2GP-PLYP-D3(BJ)": 8.17}, "agreement": "They agree on its sign, and span 0.48 eV (6% of ωB97M-V's).", "of_which_eV": {"zero-point": -0.12, "spin–orbit": -0.02}}, {"dissociative ionisation": "e⁻ + WO(NMe2)2 → W(NMe2)2 + O⁺ + 2 e⁻", "eV": {"ωB97M-V": 21.59, "PBE0-D3(BJ)": 21.65, "r²SCAN-D4": 21.97, "B2GP-PLYP-D3(BJ)": 21.81}, "agreement": "They agree on its sign, and span 0.38 eV (2% of ωB97M-V's).", "of_which_eV": {"zero-point": -0.12, "spin–orbit": -0.01}, "dissociation_energy_of_WO(NMe2)2⁺_into_these_in_ωB97M-V_eV": 15.14}, {"dissociative attachment": "e⁻ + WO(NMe2)2 → W(NMe2)2 + O⁻", "eV": {"ωB97M-V": 6.33, "PBE0-D3(BJ)": 6.46, "r²SCAN-D4": 6.79, "B2GP-PLYP-D3(BJ)": 6.79}, "agreement": "They agree on its sign, and span 0.46 eV (7% of ωB97M-V's).", "of_which_eV": {"zero-point": -0.12, "spin–orbit": -0.02}, "dissociation_energy_of_WO(NMe2)2⁻_into_these_in_ωB97M-V_eV": 6.65}]}, {"parts": [{"species": "WO(NMe2)", "name": "(dimethylamido)oxotungsten", "spins": {"WO(NMe2)": "quartet", "WO(NMe2)⁺": "singlet", "WO(NMe2)⁻": "triplet"}, "in_ωB97M-V_eV": {"adiabatic ionisation energy": 7.19, "adiabatic electron affinity": 1.25}}, {"species": "NMe2", "name": "dimethylaminyl radical", "spins": {"NMe2": "doublet", "NMe2⁺": "singlet", "NMe2⁻": "singlet"}, "in_ωB97M-V_eV": {"adiabatic ionisation energy, to NMe2⁺ (rearranged)": 5.76, "adiabatic electron affinity": 0.47}, "notes": ["NMe2⁺ has 1 stretched or broken C–H bond (1.97 Å) and 1 new N–H contact at a bonding distance (1.02 Å).", "In the search's def2-SVP, the lowest form with the neutral's bonds is a triplet 3.2 eV higher, which may not be a minimum."]}], "thresholds": [{"bond dissociation energy at 0 K": "WO(NMe2)2 → WO(NMe2) + NMe2", "eV": {"ωB97M-V": 4.2, "PBE0-D3(BJ)": 3.99, "r²SCAN-D4": 3.98, "B2GP-PLYP-D3(BJ)": 4.45}, "agreement": "They agree on its sign, and span 0.47 eV (11% of ωB97M-V's).", "of_which_eV": {"zero-point": -0.16, "spin–orbit": 0.02}}, {"dissociative ionisation": "e⁻ + WO(NMe2)2 → WO(NMe2)⁺ + NMe2 + 2 e⁻", "eV": {"ωB97M-V": 11.39, "PBE0-D3(BJ)": 11.24, "r²SCAN-D4": 11.09, "B2GP-PLYP-D3(BJ)": 11.42}, "agreement": "They agree on its sign, and span 0.33 eV (3% of ωB97M-V's).", "of_which_eV": {"zero-point": -0.14, "spin–orbit": -0.03}, "dissociation_energy_of_WO(NMe2)2⁺_into_these_in_ωB97M-V_eV": 4.94}, {"dissociative ionisation": "e⁻ + WO(NMe2)2 → WO(NMe2) + NMe2⁺ (rearranged) + 2 e⁻", "eV": {"ωB97M-V": 9.96, "PBE0-D3(BJ)": 9.88, "r²SCAN-D4": 9.97, "B2GP-PLYP-D3(BJ)": 10.18}, "agreement": "They agree on its sign, and span 0.30 eV (3% of ωB97M-V's).", "of_which_eV": {"zero-point": -0.01, "spin–orbit": 0.02}, "dissociation_energy_of_WO(NMe2)2⁺_into_these_in_ωB97M-V_eV": 3.51}, {"dissociative attachment": "e⁻ + WO(NMe2)2 → WO(NMe2)⁻ + NMe2", "eV": {"ωB97M-V": 2.95, "PBE0-D3(BJ)": 3.02, "r²SCAN-D4": 3.12, "B2GP-PLYP-D3(BJ)": 3.32}, "agreement": "They agree on its sign, and span 0.37 eV (13% of ωB97M-V's).", "of_which_eV": {"zero-point": -0.2, "spin–orbit": 0.0}, "dissociation_energy_of_WO(NMe2)2⁻_into_these_in_ωB97M-V_eV": 3.27}, {"dissociative attachment": "e⁻ + WO(NMe2)2 → WO(NMe2) + NMe2⁻", "eV": {"ωB97M-V": 3.74, "PBE0-D3(BJ)": 3.59, "r²SCAN-D4": 3.58, "B2GP-PLYP-D3(BJ)": 3.99}, "agreement": "They agree on its sign, and span 0.41 eV (11% of ωB97M-V's).", "of_which_eV": {"zero-point": -0.24, "spin–orbit": 0.02}, "dissociation_energy_of_WO(NMe2)2⁻_into_these_in_ωB97M-V_eV": 4.05}, {"ion pair": "e⁻ + WO(NMe2)2 → WO(NMe2)⁻ + NMe2⁺ (rearranged) + e⁻", "eV": {"ωB97M-V": 8.71, "PBE0-D3(BJ)": 8.9, "r²SCAN-D4": 9.11, "B2GP-PLYP-D3(BJ)": 9.05}, "agreement": "They agree on its sign, and span 0.40 eV (5% of ωB97M-V's).", "of_which_eV": {"zero-point": -0.05, "spin–orbit": 0.0}}]}], "notes": ["Some or all of the channels that give an ion of W(NMe2)2 are missing here, and they may need much less than those given."]}, "structures": [{"species": "WO(NMe2)2", "spin": "singlet", "spins_relaxed": ["singlet", "triplet"], "starts_relaxed": {"by the learned potential": 66, "by DFT": 3}, "in_ωB97X-D3(BJ)": {"parts": [{"part": "W", "count": 1, "Hirshfeld_charge_e": 0.37}, {"part": "O", "count": 1, "distances_Å": {"W–O": 1.687}, "Hirshfeld_charge_e": -0.36}, {"part": "NMe2", "count": 2, "distances_Å": {"W–N": 1.923}, "Hirshfeld_charge_e": -0.01}], "angles_degrees": {"N–W–N": [130], "N–W–O": [115]}, "zero_point_energy_eV": 4.593, "atoms_Å": "W 0.000 0.000 0.000; O 1.327 0.482 0.924; C 1.064 1.503 -2.326; N -0.008 0.660 -1.806; C -1.042 0.394 -2.791; H 1.824 1.680 -1.554; H 0.663 2.479 -2.653; H 1.550 1.018 -3.191; H -0.622 -0.127 -3.670; H -1.511 1.334 -3.131; H -1.833 -0.243 -2.369; C -1.066 -1.525 2.311; N -1.261 -1.121 0.922; C -2.484 -1.655 0.348; H -1.905 -1.171 2.937; H -1.013 -2.625 2.389; H -0.134 -1.103 2.708; H -2.601 -1.334 -0.698; H -2.475 -2.760 0.362; H -3.367 -1.305 0.910"}}, {"species": "WO(NMe2)2⁺", "spin": "doublet", "⟨S²⟩_in_ωB97M-V": 0.76, "starts_relaxed": {"by the learned potential": 26, "by DFT": 2}, "in_ωB97X-D3(BJ)": {"parts": [{"part": "W", "count": 1, "Hirshfeld_charge_e": 0.83, "Hirshfeld_spin": 1.04}, {"part": "O", "count": 1, "distances_Å": {"W–O": 1.675}, "Hirshfeld_charge_e": -0.27, "Hirshfeld_spin": -0.01}, {"part": "NMe2", "count": 2, "distances_Å": {"W–N": 1.893}, "Hirshfeld_charge_e": 0.22, "Hirshfeld_spin": -0.01}], "angles_degrees": {"N–W–N": [129], "N–W–O": [115]}, "zero_point_energy_eV": 4.612, "atoms_Å": "W 0.000 0.000 0.000; O 1.321 0.472 0.915; C 1.068 1.481 -2.315; N -0.016 0.635 -1.784; C -1.064 0.358 -2.769; H 1.831 1.662 -1.547; H 0.652 2.445 -2.644; H 1.536 0.977 -3.175; H -0.633 -0.166 -3.636; H -1.516 1.304 -3.107; H -1.856 -0.272 -2.340; C -1.052 -1.526 2.294; N -1.247 -1.111 0.892; C -2.477 -1.644 0.301; H -1.900 -1.172 2.900; H -1.004 -2.624 2.345; H -0.122 -1.106 2.697; H -2.591 -1.314 -0.742; H -2.452 -2.745 0.317; H -3.349 -1.294 0.874"}}, {"species": "WO(NMe2)2⁻", "spin": "doublet", "⟨S²⟩_in_ωB97M-V": 0.76, "spins_relaxed": ["doublet", "quartet"], "starts_relaxed": {"by the learned potential": 50, "by DFT": 5}, "in_ωB97X-D3(BJ)": {"parts": [{"part": "W", "count": 1, "Hirshfeld_charge_e": 0.18, "Hirshfeld_spin": 0.89}, {"part": "O", "count": 1, "distances_Å": {"W–O": 1.727}, "Hirshfeld_charge_e": -0.48, "Hirshfeld_spin": -0.01}, {"part": "NMe2", "count": 1, "distances_Å": {"W–N": 2.016}, "Hirshfeld_charge_e": -0.36, "Hirshfeld_spin": 0.07}, {"part": "NMe2", "count": 1, "distances_Å": {"W–N": 2.01}, "Hirshfeld_charge_e": -0.33, "Hirshfeld_spin": 0.05}], "angles_degrees": {"N–W–N": [116], "N–W–O": [120, 123]}, "zero_point_energy_eV": 4.479, "atoms_Å": "W 0.000 0.000 0.000; O -0.102 1.476 0.890; C 1.893 -0.405 -2.387; N 0.589 0.011 -1.928; C -0.144 0.704 -2.961; H 2.422 -0.950 -1.591; H 2.534 0.456 -2.684; H 1.820 -1.074 -3.276; H -0.305 0.063 -3.857; H 0.387 1.619 -3.311; H -1.131 1.011 -2.582; C 0.192 -2.153 2.153; N -0.273 -1.808 0.833; C -1.149 -2.813 0.279; H -0.645 -2.268 2.877; H 0.757 -3.113 2.156; H 0.863 -1.368 2.534; H -1.465 -2.528 -0.737; H -0.645 -3.805 0.216; H -2.074 -2.954 0.882"}}], "notes_on_the_results": {"doubts": ["The methods disagree on the spin of W(NMe2)2: the quintet is lower in r²SCAN-D4, by up to 0.09 eV. The relaxed W(NMe2)2 is taken as the triplet in every method.", "The methods disagree on the spin of W(NMe2)2: the singlet is lower in r²SCAN-D4, by up to 0.10 eV. The relaxed W(NMe2)2 is taken as the triplet in every method.", "The methods disagree on the spin of WO(NMe2)⁺: the triplet is lower in PBE0-D3(BJ) and r²SCAN-D4, by up to 0.11 eV. The relaxed WO(NMe2)⁺ is taken as the singlet in every method.", "In ωB97M-V, WO(NMe2)⁺ is a mixture of spins (⟨S²⟩ is 0.53, against 0.00 for a pure singlet), and no energy is corrected for that.", "The methods disagree on the spin of WO(NMe2)⁻: the singlet is lower in r²SCAN-D4, by up to 0.02 eV. The relaxed WO(NMe2)⁻ is taken as the triplet in every method."]}, "run_times": ["search over shapes, conformers and spins, with the learned potential OrbMol-v2, 3 runs (11 to 20 atoms): 28 to 148 s each on 4 vCPUs (AMD EPYC).", "ωB97X-D3(BJ) relaxations of a neutral species, with its vibrations, and its single points in four functionals and with spin–orbit coupling, and its ions at that structure, its Hartree–Fock orbitals and its dipole in small fields, in PySCF, 2 runs (11 to 20 atoms): 1,292 to 1,858 s each on 8 vCPUs (AMD EPYC).", "search over the ions' shapes, conformers and spins, with the learned potential OrbMol-v2, 3 runs (9 to 20 atoms): 56 to 196 s each on 4 vCPUs (AMD EPYC).", "ωB97X-D3(BJ) relaxations of a cation, with its vibrations, and its single points in four functionals and with spin–orbit coupling, in PySCF, 2 runs (11 to 20 atoms): 987 to 1,596 s each on 8 vCPUs (AMD EPYC).", "ωB97X-D3(BJ) relaxations of an anion, with its vibrations, and its single points in four functionals and with spin–orbit coupling, in PySCF, 2 runs (11 to 20 atoms): 1,138 to 2,858 s each on 8 vCPUs (AMD EPYC).", "ωB97X-D3(BJ) relaxations of a neutral species, with its vibrations, and its single points in four functionals and with spin–orbit coupling, in PySCF (19 atoms): 1,808 s on 8 vCPUs (AMD EPYC).", "ωB97X-D3(BJ) relaxations of a neutral species, with its vibrations, and its single points in four functionals and with spin–orbit coupling, and its ions at that structure, its Hartree–Fock orbitals and its dipole in small fields, in PySCF, 2 runs (1 to 9 atoms): 36 to 333 s each on 4 vCPUs (AMD EPYC).", "ωB97X-D3(BJ) relaxations of a cation, with its vibrations, and its single points in four functionals and with spin–orbit coupling, in PySCF, 2 runs (1 to 9 atoms): 7 to 185 s each on 4 vCPUs (AMD EPYC, Intel Xeon).", "ωB97X-D3(BJ) relaxations of an anion, with its vibrations, and its single points in four functionals and with spin–orbit coupling, in PySCF, 2 runs (1 to 9 atoms): 10 to 236 s each on 4 vCPUs (AMD EPYC)."]}